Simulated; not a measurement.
{"material": "MoSi₂ on Ga₂AsP(001)", "family": "semiconductors under one contact", "design": {"semiconductor": "Ga2AsP", "face": "(001)", "contact": "MoSi2"}, "name": "MoSi₂ on Ga₂AsP(001)", "semiconductor": "Ga2AsP", "semiconductor_face": "(001)", "contact": "MoSi2", "contact_structure": "MoSi₂ type", "contact_space_group": "I4/mmm", "spin": "none, so any magnetic order is left out", "terminating_element": null, "segregated_element": null, "method": "Periodic cells of alternating semiconductor and contact, each with two interfaces and its own orientation of the contact, which takes the strain. The learned potential PET-MAD chose each cell's endings and arrangement. Our DFT code then relaxed all but the semiconductor's middle in r²SCAN (PAW, 480 eV). A barrier joins r²SCAN's Fermi level to the bulk's HSE06 band edges through the electrostatic potential in that middle, with spin–orbit coupling in the valence edge. It and the interface energy are means of the cell's two interfaces. The interface energy is against the bulk semiconductor and the strained contact, whose strain energy is the learned potential's, at the chemical potentials given, which are in the middle of any range that is left free, and against the pure element for any added atoms. That with no reservoir has each cell at the potentials that favour it least, of those that the two crystals allow with the difference between the two mixed elements held as given. A relaxation has settled once its forces are under 0.12 eV/Å and the next step promises under 0.03 eV, or once they are under 0.35 eV/Å and two steps have gained under 0.03 eV.", "check_against_measurements": {"summary": "The calculated electron barriers were compared with 84 published values, for cleanly laid metals and a few silicides on 16 semiconductors, and their difference between two semiconductors under one contact was 0.42 eV off (root mean square), or 0.38 eV without two partly finished cases. Diamond, SiC, GaN and ZnO were then set aside, as their barriers had been 0.6 to 1.2 eV off in separate checks of changing the contact, and on the other eleven it was 0.30 eV off, against 0.58 eV for predicting none, with barriers that were 0.16 eV too low on average, and nearly 0.4 eV on ZnS, ZnTe and CdTe. The difference between two contacts on one III–V crystal was worse than predicting none, and so was that between two nitrides or other such compounds on Si or Ge. On Ge, counting a later comparison, six of the seven contacts that were calculated under 0.35 eV measure 0.49 to 0.60. The ordered alloys, InAs, GaSb, AlSb, AlP, BP, BAs, BeTe, CdSe, the polar faces of CdS, compound contacts on any of these but Si and Ge, hole barriers, interface energies and the effect of changing the face are unchecked.", "properties": {"electron barrier": {"bar": "missed, with an error in a change of 0.42 eV, against a bar of 0.40 and 1.50 for predicting no change, once two partly finished cases are counted", "least_change_taken_as_resolved": "0.45 eV"}}, "failed": {"a barrier's change between two contacts on one III–V crystal": "an error in a change of 0.22 eV, against a bar of 0.40 and 0.17 for predicting no change", "a barrier's change between two nitrides or other such compounds on Si or Ge": "an error in a change of 0.36 eV, against a bar of 0.40 and 0.26 for predicting no change"}}, "notes": ["arsenic's chemical potential is against its layers as r²SCAN relaxed them, which lie much further apart than in grey arsenic", "every interface is clean and at 0 K; the search lets the outer 3 to 4 Å of each crystal mix, which for a reactive metal can take up most or all of the contact, as that may be only 11 Å thick", "the search is short and can miss the lowest arrangement, and the barriers have no image lowering or band bending", "the k-mesh is shifted to leave out the zone's centre, so states at a band's very edge aren't sampled; a negative barrier means that the Fermi level lies in the band, and its size is rough", "VASP supplied the band edges' small steps from the k-mesh to the true extrema, and the spin–orbit shift", "the two mixed elements' chemical potentials differ as the energies of formation of GaAs and GaP do, or as nearly as the contact allows", "Ga₂AsP is an ordered crystal, which stands for the alloy with equal parts"], "caution": "Some of these results are doubtful; see the notes after them.", "electron_barrier_eV": 1.13, "hole_barrier_eV": 0.67, "hse06_band_gap_eV": 1.81, "interface_energy_J_per_m2": 1.85, "interface_energy_with_no_reservoir_J_per_m2": 2.15, "values_are": "means over the cells", "cells_without_a_result": 0, "barrier_standard_error_eV": 0.08, "barrier_standard_error_is": "from the 0.14 eV by which such a contact's cells usually scatter", "chemical_potentials_against_the_elements_eV": {"Ga": -0.44, "As": -0.44, "P": -0.59, "Mo": -0.71, "Si": -0.35}, "cells": [{"contact_face": "(110)", "contact_strains_percent": [4.2, 0.5], "area_angstrom2": 92.7, "formula": "As30Ga54Mo30P24Si60", "electron_barrier_eV": 0.98, "hole_barrier_eV": 0.82, "interface_energy_J_per_m2": 1.75, "rough_electron_barriers_at_the_semiconductors_upper_and_lower_faces_from_the_field_in_its_middle_eV": [0.8, 1.17], "k_mesh": [4, 2, 1], "largest_force_eV_per_angstrom": 0.113, "relaxation_settled": true, "thickest_mixed_layer_angstrom": 0.0, "contact_atoms": 90, "contact_atoms_over_3.6_angstrom_from_the_semiconductors": 60, "structure_from_the_learned_potential": {"lattice_angstrom": [[0.0, 7.861, 0.0], [-11.791, -3.931, 0.0], [0.808, 1.882, 39.461]], "species": ["Si", "Si", "Si", "Si", "Si", "Si", "Si", "Si", "Mo", "Mo", "Si", "Si", "Mo", "Mo", "Mo", "Mo", "Mo", "Mo", "Mo", "Si", "Si", "Si", "Si", "Si", "Si", "Si", "Si", "Si", "Si", "Mo", "Ga", "Ga", "Ga", "Ga", "Ga", "Ga", "As", "As", "As", "As", "As", "As", "Ga", "Ga", "Ga", "Ga", "Ga", "Ga", "P", "P", "P", "P", "P", "P", "Ga", "Ga", "Ga", "Ga", "Ga", "Ga", "As", "As", "As", "As", "As", "As", "Ga", "Ga", "Ga", "Ga", "Ga", "Ga", "P", "P", "P", "P", "P", "P", "Ga", "Ga", "Ga", "Ga", "Ga", "Ga", "As", "As", "As", "As", "As", "As", "Ga", "Ga", "Ga", "Ga", "Ga", "Ga", "P", "P", "P", "P", "P", "P", "Ga", "Ga", "Ga", "Ga", "Ga", "Ga", "As", "As", "As", "As", "As", "As", "Ga", "Ga", "Ga", "Ga", "Ga", "Ga", "P", "P", "P", "P", "P", "P", "Ga", "Ga", "Ga", "Ga", "Ga", "Ga", "As", "As", "As", "As", "As", "As", "Si", "Si", "Mo", "Mo", "Si", "Si", "Mo", "Si", "Si", "Si", "Si", "Si", "Si", "Mo", "Mo", "Mo", "Mo", "Si", "Si", "Si", "Si", "Mo", "Mo", "Mo", "Si", "Si", "Si", "Si", "Si", "Si", "Si", "Si", "Si", "Si", "Si", "Mo", "Mo", "Mo", "Mo", "Mo", "Si", "Si", "Si", "Si", "Si", "Si", "Si", "Si", "Si", "Si", "Mo", "Mo", "Mo", "Mo", "Mo", "Si", "Si", "Si", "Si", "Si"], "cartesian_positions_angstrom": [[-7.504, 5.24, -15.794], [-0.411, 1.31, -15.778], [-7.503, 2.633, -15.795], [-0.411, 6.562, -15.777], [-2.788, 5.236, -15.756], [-2.788, 2.636, -15.757], [-5.13, 1.304, -15.758], [-5.13, -1.293, -15.758], [-5.127, 3.934, -15.787], [-2.788, 0.004, -15.784], [-9.852, 1.292, -15.727], [-9.852, -1.281, -15.727], [-9.853, 3.934, -15.786], [-7.504, 0.003, -15.777], [-0.41, 3.934, -15.765], [-7.487, 3.934, -13.64], [-0.424, 0.002, -13.628], [-2.776, 3.934, -13.591], [-5.138, 0.002, -13.587], [-7.448, -1.31, -13.554], [-7.445, 1.324, -13.554], [-0.46, 2.623, -13.539], [-0.463, 5.25, -13.536], [-2.754, 6.582, -13.524], [-2.753, 1.29, -13.522], [-5.152, 2.65, -13.523], [-5.157, 5.219, -13.518], [-9.845, 2.661, -13.504], [-9.847, -2.654, -13.502], [-9.847, 0.003, -13.479], [-8.314, 0.001, -11.271], [-11.323, -0.008, -11.253], [-3.598, 3.93, -11.206], [-4.28, -0.005, -11.209], [-7.79, 3.932, -11.179], [-0.092, -0.007, -11.17], [-7.886, 1.936, -9.77], [-7.888, -1.936, -9.769], [-3.93, 1.961, -9.762], [-11.764, -1.943, -9.761], [-3.931, 5.894, -9.758], [-11.764, 1.93, -9.761], [-1.961, 1.969, -8.317], [-5.904, -1.959, -8.318], [-5.901, 1.956, -8.319], [-1.96, 5.886, -8.316], [-9.825, -1.969, -8.281], [-9.824, 1.965, -8.282], [-9.825, -0.002, -6.942], [-9.825, 3.928, -6.948], [-5.896, -0.002, -6.959], [-5.908, 3.928, -6.973], [-1.954, -0.003, -6.971], [-1.966, 3.927, -6.959], [-7.861, 0.0, -5.61], [-7.861, 3.931, -5.61], [-3.93, 0.0, -5.61], [-3.93, 3.931, -5.61], [0.0, 0.0, -5.61], [0.0, 3.931, -5.61], [-7.861, 1.965, -4.171], [-7.861, -1.965, -4.171], [-3.93, 1.965, -4.171], [-3.93, 5.896, -4.171], [-11.791, -1.965, -4.171], [-11.791, 1.965, -4.171], [-9.826, 1.965, -2.731], [-9.826, -1.965, -2.731], [-5.896, 1.965, -2.731], [-5.896, 5.896, -2.731], [-1.965, 1.965, -2.731], [-1.965, 5.896, -2.731], [-9.826, 0.0, -1.39], [-9.826, 3.931, -1.39], [-5.896, 0.0, -1.39], [-5.896, 3.931, -1.39], [-1.965, 0.0, -1.39], [-1.965, 3.931, -1.39], [-7.861, 0.0, -0.048], [-7.861, 3.931, -0.048], [-3.93, 0.0, -0.048], [-3.93, 3.931, -0.048], [0.0, 0.0, -0.048], [0.0, 3.931, -0.048], [-7.861, 1.965, 1.39], [-7.861, -1.965, 1.39], [-3.93, 1.965, 1.39], [-3.93, 5.896, 1.39], [-11.791, -1.965, 1.39], [-11.791, 1.965, 1.39], [-9.826, 1.965, 2.83], [-9.826, -1.965, 2.83], [-5.896, 1.965, 2.83], [-5.896, 5.896, 2.83], [-1.965, 1.965, 2.83], [-1.965, 5.896, 2.83], [-9.826, 0.0, 4.172], [-9.826, 3.931, 4.172], [-5.896, 0.0, 4.172], [-5.896, 3.931, 4.172], [-1.965, 0.0, 4.172], [-1.965, 3.931, 4.172], [-7.861, 0.0, 5.513], [-7.861, 3.931, 5.513], [-3.93, 0.0, 5.513], [-3.93, 3.931, 5.513], [0.0, 0.0, 5.513], [0.0, 3.931, 5.513], [-7.867, 1.965, 6.982], [-7.855, -1.965, 6.983], [-3.963, 1.962, 6.924], [-3.93, 5.898, 6.964], [-11.76, -1.969, 6.923], [-11.793, 1.968, 6.963], [-1.965, 1.949, 8.265], [-1.965, 5.884, 8.397], [-9.834, -1.966, 8.412], [-5.889, 1.964, 8.414], [-9.842, 1.984, 8.419], [-5.881, -1.947, 8.422], [-1.965, 3.828, 9.656], [-1.965, 0.066, 9.666], [-9.881, 0.001, 9.767], [-5.844, 3.932, 9.771], [-9.831, 3.95, 9.802], [-5.894, 0.019, 9.806], [-3.853, 3.874, 11.084], [-0.06, -0.004, 11.087], [-3.87, -0.001, 11.087], [-0.077, 3.874, 11.087], [-7.803, 3.976, 11.108], [-7.925, 0.048, 11.108], [-3.308, 5.864, 12.42], [-0.623, 5.863, 12.423], [-7.743, -1.897, 12.587], [-7.996, 2.034, 12.586], [-3.929, 1.927, 12.723], [0.016, 1.924, 12.725], [-6.536, -0.757, 14.524], [-9.201, 3.176, 14.527], [-9.231, -2.046, 14.644], [-6.507, 1.884, 14.647], [-6.584, 4.5, 14.647], [-9.15, 0.567, 14.65], [-1.967, 1.885, 14.699], [-4.289, 0.516, 14.814], [-4.294, 3.271, 14.82], [-11.45, -3.417, 14.82], [-1.971, 4.494, 14.817], [-11.446, -0.658, 14.824], [-1.972, 7.15, 14.826], [-11.513, 1.889, 14.815], [-4.22, 5.818, 14.814], [-9.04, 1.89, 16.854], [-6.696, -2.041, 16.852], [-9.037, 4.53, 16.855], [-6.7, 0.599, 16.855], [-9.04, -0.769, 16.87], [-6.697, 3.163, 16.868], [-4.303, 1.887, 16.965], [-11.433, -2.043, 16.968], [-1.973, 5.817, 17.008], [-1.973, 3.16, 16.962], [-1.973, 0.617, 16.968], [-4.324, -0.749, 16.996], [-11.413, 3.182, 16.999], [-4.32, 4.529, 17.0], [-11.416, 0.598, 17.002], [-11.394, -3.33, 19.208], [-9.041, 0.6, 19.158], [-4.341, 0.601, 19.206], [-1.973, 4.523, 19.217], [-6.697, 4.53, 19.151], [-11.39, 1.888, 19.201], [-9.036, -2.044, 19.153], [-4.346, 5.818, 19.199], [-1.972, 1.887, 19.212], [-6.699, 1.887, 19.149], [-11.394, -0.753, 19.211], [-9.041, 3.182, 19.161], [-4.341, 3.177, 19.209], [-1.973, 7.116, 19.218], [-6.696, -0.748, 19.154], [-1.971, 0.596, 21.452], [-11.398, 0.598, 21.451], [-6.695, 0.6, 21.423], [-4.34, 4.526, 21.449], [-9.042, 4.525, 21.434], [-1.969, 5.817, 21.44], [-11.396, -2.045, 21.434], [-6.692, -2.045, 21.412], [-4.341, 1.886, 21.434], [-9.044, 1.886, 21.425], [-1.97, 3.182, 21.453], [-11.397, 3.18, 21.452], [-6.695, 3.179, 21.422], [-4.34, -0.747, 21.45], [-9.042, -0.746, 21.433]]}, "structure_relaxed_in_r2scan": {"lattice_angstrom": [[0.0, 7.861, 0.0], [-11.791, -3.931, 0.0], [0.803, 1.896, 39.422]], "species": ["Si", "Si", "Si", "Si", "Si", "Si", "Si", "Si", "Mo", "Mo", "Si", "Si", "Mo", "Mo", "Mo", "Mo", "Mo", "Mo", "Mo", "Si", "Si", "Si", "Si", "Si", "Si", "Si", "Si", "Si", "Si", "Mo", "Ga", "Ga", "Ga", "Ga", "Ga", "Ga", "As", "As", "As", "As", "As", "As", "Ga", "Ga", "Ga", "Ga", "Ga", "Ga", "P", "P", "P", "P", "P", "P", "Ga", "Ga", "Ga", "Ga", "Ga", "Ga", "As", "As", "As", "As", "As", "As", "Ga", "Ga", "Ga", "Ga", "Ga", "Ga", "P", "P", "P", "P", "P", "P", "Ga", "Ga", "Ga", "Ga", "Ga", "Ga", "As", "As", "As", "As", "As", "As", "Ga", "Ga", "Ga", "Ga", "Ga", "Ga", "P", "P", "P", "P", "P", "P", "Ga", "Ga", "Ga", "Ga", "Ga", "Ga", "As", "As", "As", "As", "As", "As", "Ga", "Ga", "Ga", "Ga", "Ga", "Ga", "P", "P", "P", "P", "P", "P", "Ga", "Ga", "Ga", "Ga", "Ga", "Ga", "As", "As", "As", "As", "As", "As", "Si", "Si", "Mo", "Mo", "Si", "Si", "Mo", "Si", "Si", "Si", "Si", "Si", "Si", "Mo", "Mo", "Mo", "Mo", "Si", "Si", "Si", "Si", "Mo", "Mo", "Mo", "Si", "Si", "Si", "Si", "Si", "Si", "Si", "Si", "Si", "Si", "Si", "Mo", "Mo", "Mo", "Mo", "Mo", "Si", "Si", "Si", "Si", "Si", "Si", "Si", "Si", "Si", "Si", "Mo", "Mo", "Mo", "Mo", "Mo", "Si", "Si", "Si", "Si", "Si"], "cartesian_positions_angstrom": [[-7.501, 5.236, -15.768], [-0.408, 1.307, -15.747], [-7.499, 2.63, -15.769], [-0.407, 6.559, -15.746], [-2.784, 5.235, -15.718], [-2.782, 2.633, -15.719], [-5.134, 1.304, -15.725], [-5.132, -1.299, -15.724], [-5.127, 3.933, -15.765], [-2.788, 0.003, -15.756], [-9.849, 1.296, -15.719], [-9.847, -1.29, -15.719], [-9.853, 3.933, -15.779], [-7.507, 0.002, -15.753], [-0.398, 3.933, -15.738], [-7.492, 3.933, -13.639], [-0.419, 0.003, -13.625], [-2.775, 3.933, -13.573], [-5.14, 0.003, -13.574], [-7.444, -1.322, -13.516], [-7.45, 1.329, -13.52], [-0.46, 2.612, -13.502], [-0.466, 5.255, -13.5], [-2.749, 6.582, -13.482], [-2.755, 1.287, -13.485], [-5.157, 2.652, -13.493], [-5.163, 5.213, -13.49], [-9.844, 2.667, -13.504], [-9.849, -2.662, -13.504], [-9.845, 0.003, -13.499], [-8.308, 0.005, -11.29], [-11.332, -0.003, -11.277], [-3.575, 3.931, -11.189], [-4.303, 0.002, -11.196], [-7.747, 3.934, -11.167], [-0.128, -0.002, -11.157], [-7.874, 1.929, -9.758], [-7.876, -1.922, -9.758], [-3.932, 1.964, -9.744], [-11.778, -1.928, -9.752], [-3.932, 5.899, -9.745], [-11.777, 1.924, -9.752], [-1.962, 1.974, -8.302], [-5.903, -1.954, -8.304], [-5.902, 1.956, -8.303], [-1.961, 5.886, -8.303], [-9.825, -1.964, -8.288], [-9.824, 1.965, -8.288], [-9.826, 0.0, -6.941], [-9.825, 3.931, -6.948], [-5.894, 0.001, -6.946], [-5.907, 3.932, -6.964], [-1.954, -0.0, -6.962], [-1.968, 3.931, -6.947], [-7.861, 0.0, -5.61], [-7.861, 3.931, -5.61], [-3.93, 0.0, -5.61], [-3.93, 3.931, -5.61], [0.0, 0.0, -5.61], [0.0, 3.931, -5.61], [-7.861, 1.965, -4.171], [-7.861, -1.965, -4.171], [-3.93, 1.965, -4.171], [-3.93, 5.896, -4.171], [-11.791, -1.965, -4.171], [-11.791, 1.965, -4.171], [-9.826, 1.965, -2.731], [-9.826, -1.965, -2.731], [-5.896, 1.965, -2.731], [-5.896, 5.896, -2.731], [-1.965, 1.965, -2.731], [-1.965, 5.896, -2.731], [-9.826, 0.0, -1.39], [-9.826, 3.931, -1.39], [-5.896, 0.0, -1.39], [-5.896, 3.931, -1.39], [-1.965, 0.0, -1.39], [-1.965, 3.931, -1.39], [-7.861, 0.0, -0.048], [-7.861, 3.931, -0.048], [-3.93, 0.0, -0.048], [-3.93, 3.931, -0.048], [0.0, 0.0, -0.048], [0.0, 3.931, -0.048], [-7.861, 1.965, 1.39], [-7.861, -1.965, 1.39], [-3.93, 1.965, 1.39], [-3.93, 5.896, 1.39], [-11.791, -1.965, 1.39], [-11.791, 1.965, 1.39], [-9.826, 1.965, 2.83], [-9.826, -1.965, 2.83], [-5.896, 1.965, 2.83], [-5.896, 5.896, 2.83], [-1.965, 1.965, 2.83], [-1.965, 5.896, 2.83], [-9.826, 0.0, 4.172], [-9.826, 3.931, 4.172], [-5.896, 0.0, 4.172], [-5.896, 3.931, 4.172], [-1.965, 0.0, 4.172], [-1.965, 3.931, 4.172], [-7.861, 0.0, 5.513], [-7.861, 3.931, 5.513], [-3.93, 0.0, 5.513], [-3.93, 3.931, 5.513], [0.0, 0.0, 5.513], [0.0, 3.931, 5.513], [-7.869, 1.964, 6.976], [-7.856, -1.967, 6.976], [-3.963, 1.961, 6.926], [-3.928, 5.895, 6.973], [-11.762, -1.97, 6.926], [-11.796, 1.965, 6.973], [-1.967, 1.942, 8.277], [-1.967, 5.881, 8.433], [-9.83, -1.974, 8.413], [-5.895, 1.956, 8.413], [-9.838, 1.972, 8.427], [-5.888, -1.961, 8.428], [-1.968, 3.811, 9.678], [-1.968, 0.075, 9.69], [-9.862, -0.016, 9.772], [-5.867, 3.914, 9.774], [-9.823, 3.941, 9.796], [-5.904, 0.01, 9.794], [-3.874, 3.884, 11.085], [-0.043, -0.018, 11.085], [-3.894, -0.018, 11.085], [-0.062, 3.886, 11.086], [-7.821, 3.924, 11.123], [-7.908, -0.005, 11.118], [-3.316, 5.861, 12.402], [-0.624, 5.863, 12.401], [-7.711, -1.955, 12.632], [-8.029, 1.968, 12.635], [-4.013, 1.926, 12.722], [0.078, 1.928, 12.723], [-6.405, -0.747, 14.481], [-9.329, 3.187, 14.49], [-9.34, -2.014, 14.588], [-6.396, 1.918, 14.588], [-6.384, 4.53, 14.564], [-9.351, 0.602, 14.558], [-1.971, 1.907, 14.744], [-4.232, 0.515, 14.813], [-4.216, 3.291, 14.813], [-11.502, -3.416, 14.813], [-1.972, 4.513, 14.847], [-11.521, -0.638, 14.814], [-1.972, 7.162, 14.839], [-11.569, 1.904, 14.847], [-4.166, 5.833, 14.846], [-9.054, 1.904, 16.821], [-6.682, -2.027, 16.821], [-9.038, 4.557, 16.794], [-6.697, 0.626, 16.792], [-9.038, -0.752, 16.811], [-6.701, 3.178, 16.81], [-4.275, 1.901, 16.958], [-11.46, -2.029, 16.957], [-1.972, 5.832, 17.039], [-1.974, 3.18, 16.982], [-1.971, 0.623, 16.981], [-4.317, -0.734, 16.992], [-11.42, 3.197, 16.992], [-4.308, 4.536, 16.996], [-11.424, 0.606, 16.996], [-11.391, -3.32, 19.197], [-9.041, 0.607, 19.125], [-4.342, 0.611, 19.197], [-1.972, 4.535, 19.226], [-6.694, 4.537, 19.121], [-11.373, 1.899, 19.193], [-9.038, -2.032, 19.122], [-4.361, 5.829, 19.193], [-1.973, 1.899, 19.218], [-6.699, 1.899, 19.12], [-11.396, -0.744, 19.2], [-9.043, 3.193, 19.131], [-4.343, 3.186, 19.2], [-1.974, 7.126, 19.227], [-6.696, -0.738, 19.126], [-1.97, 0.604, 21.455], [-11.395, 0.607, 21.44], [-6.697, 0.607, 21.403], [-4.341, 4.534, 21.44], [-9.037, 4.533, 21.408], [-1.965, 5.829, 21.434], [-11.399, -2.032, 21.418], [-6.7, -2.032, 21.39], [-4.348, 1.898, 21.422], [-9.036, 1.898, 21.402], [-1.973, 3.193, 21.455], [-11.398, 3.191, 21.44], [-6.7, 3.19, 21.402], [-4.344, -0.737, 21.439], [-9.04, -0.736, 21.406]]}}, {"contact_face": "(110)", "contact_strains_percent": [4.4, 0.3], "area_angstrom2": 92.7, "formula": "As30Ga60Mo30P24Si60", "electron_barrier_eV": 1.17, "hole_barrier_eV": 0.64, "interface_energy_J_per_m2": 1.74, "k_mesh": [4, 2, 1], "largest_force_eV_per_angstrom": 0.091, "relaxation_settled": true, "thickest_mixed_layer_angstrom": 0.0, "contact_atoms": 90, "contact_atoms_over_3.6_angstrom_from_the_semiconductors": 62, "structure_from_the_learned_potential": {"lattice_angstrom": [[0.0, 7.861, 0.0], [-11.791, -3.931, 0.0], [1.974, -1.969, 40.863]], "species": ["Si", "Si", "Si", "Si", "Si", "Si", "Si", "Si", "Mo", "Mo", "Mo", "Si", "Si", "Mo", "Mo", "Mo", "Mo", "Mo", "Mo", "Si", "Si", "Si", "Si", "Si", "Si", "Si", "Si", "Si", "Si", "Mo", "Ga", "Ga", "Ga", "Ga", "Ga", "Ga", "As", "As", "As", "As", "As", "As", "Ga", "Ga", "Ga", "Ga", "Ga", "Ga", "P", "P", "P", "P", "P", "P", "Ga", "Ga", "Ga", "Ga", "Ga", "Ga", "As", "As", "As", "As", "As", "As", "Ga", "Ga", "Ga", "Ga", "Ga", "Ga", "P", "P", "P", "P", "P", "P", "Ga", "Ga", "Ga", "Ga", "Ga", "Ga", "As", "As", "As", "As", "As", "As", "Ga", "Ga", "Ga", "Ga", "Ga", "Ga", "P", "P", "P", "P", "P", "P", "Ga", "Ga", "Ga", "Ga", "Ga", "Ga", "As", "As", "As", "As", "As", "As", "Ga", "Ga", "Ga", "Ga", "Ga", "Ga", "P", "P", "P", "P", "P", "P", "Ga", "Ga", "Ga", "Ga", "Ga", "Ga", "As", "As", "As", "As", "As", "As", "Ga", "Ga", "Ga", "Ga", "Ga", "Ga", "Si", "Si", "Si", "Si", "Mo", "Mo", "Si", "Si", "Si", "Si", "Mo", "Si", "Si", "Mo", "Mo", "Mo", "Mo", "Mo", "Mo", "Mo", "Si", "Si", "Si", "Si", "Si", "Si", "Si", "Si", "Si", "Si", "Mo", "Mo", "Mo", "Mo", "Mo", "Si", "Si", "Si", "Si", "Si", "Si", "Si", "Si", "Si", "Si", "Mo", "Mo", "Mo", "Mo", "Mo", "Si", "Si", "Si", "Si", "Si", "Si", "Si", "Si", "Si", "Si"], "cartesian_positions_angstrom": [[-5.513, 4.579, -15.8], [-10.236, -0.651, -15.801], [-10.22, -3.289, -15.789], [-5.527, -0.644, -15.791], [-0.789, 4.586, -15.779], [-3.17, 3.273, -15.779], [-7.853, 0.651, -15.771], [-7.896, 3.278, -15.77], [-10.231, 1.969, -15.817], [-5.517, 1.96, -15.816], [-7.874, -1.966, -15.815], [-3.133, 0.647, -15.733], [-0.824, 7.214, -15.736], [-0.811, 1.948, -15.785], [-3.145, 5.913, -15.786], [-11.405, -0.002, -13.657], [-4.343, 3.932, -13.655], [-6.703, -0.0, -13.616], [-9.044, 3.931, -13.613], [-11.372, -2.58, -13.564], [-6.709, 5.243, -13.567], [-4.375, -1.346, -13.561], [-9.035, -1.308, -13.561], [-4.398, 1.355, -13.531], [-2.001, 5.234, -13.527], [-11.347, 2.577, -13.531], [-9.092, 1.328, -13.534], [-1.95, 2.634, -13.52], [-6.652, 2.605, -13.53], [-1.977, -0.0, -13.48], [-0.501, 0.04, -11.257], [-3.434, -0.052, -11.252], [-8.275, 3.952, -11.209], [-7.456, -0.024, -11.208], [-11.689, -0.003, -11.188], [-4.045, 3.926, -11.187], [-0.036, 5.931, -9.786], [-3.895, 1.921, -9.786], [-7.862, 1.963, -9.788], [-11.799, -1.977, -9.75], [-3.92, 5.898, -9.745], [-7.859, -1.968, -9.745], [-5.892, 1.955, -8.338], [-9.833, 1.972, -8.337], [-9.823, -1.968, -8.3], [-5.897, -1.969, -8.298], [-1.967, 1.968, -8.285], [-1.962, 5.889, -8.282], [-9.838, 0.008, -6.97], [-9.824, 3.924, -6.96], [-5.898, 0.002, -6.96], [-5.884, 3.917, -6.968], [-1.965, -0.002, -6.946], [-1.965, 3.927, -6.946], [-7.861, 0.0, -5.61], [-7.861, 3.931, -5.61], [-3.93, 0.0, -5.61], [-3.93, 3.931, -5.61], [0.0, 0.0, -5.61], [0.0, 3.931, -5.61], [-7.861, 1.965, -4.171], [-7.861, -1.965, -4.171], [-3.93, 1.965, -4.171], [-3.93, 5.896, -4.171], [-11.791, -1.965, -4.171], [-11.791, 1.965, -4.171], [-9.826, 1.965, -2.731], [-9.826, -1.965, -2.731], [-5.896, 1.965, -2.731], [-5.896, 5.896, -2.731], [-1.965, 1.965, -2.731], [-1.965, 5.896, -2.731], [-9.826, 0.0, -1.39], [-9.826, 3.931, -1.39], [-5.896, 0.0, -1.39], [-5.896, 3.931, -1.39], [-1.965, 0.0, -1.39], [-1.965, 3.931, -1.39], [-7.861, 0.0, -0.048], [-7.861, 3.931, -0.048], [-3.93, 0.0, -0.048], [-3.93, 3.931, -0.048], [0.0, 0.0, -0.048], [0.0, 3.931, -0.048], [-7.861, 1.965, 1.39], [-7.861, -1.965, 1.39], [-3.93, 1.965, 1.39], [-3.93, 5.896, 1.39], [-11.791, -1.965, 1.39], [-11.791, 1.965, 1.39], [-9.826, 1.965, 2.83], [-9.826, -1.965, 2.83], [-5.896, 1.965, 2.83], [-5.896, 5.896, 2.83], [-1.965, 1.965, 2.83], [-1.965, 5.896, 2.83], [-9.826, 0.0, 4.172], [-9.826, 3.931, 4.172], [-5.896, 0.0, 4.172], [-5.896, 3.931, 4.172], [-1.965, 0.0, 4.172], [-1.965, 3.931, 4.172], [-7.861, 0.0, 5.513], [-7.861, 3.931, 5.513], [-3.93, 0.0, 5.513], [-3.93, 3.931, 5.513], [0.0, 0.0, 5.513], [0.0, 3.931, 5.513], [-7.848, 1.962, 6.955], [-7.842, -1.964, 6.951], [-3.95, 1.962, 6.95], [-3.945, 5.898, 6.955], [-11.792, -1.966, 6.947], [-11.793, 1.965, 6.953], [-1.981, 1.97, 8.362], [-9.812, -1.968, 8.363], [-1.978, 5.89, 8.377], [-9.815, 1.974, 8.377], [-5.895, -1.955, 8.423], [-5.897, 1.956, 8.422], [-9.768, -0.006, 9.709], [-2.025, 0.007, 9.709], [-9.851, 3.942, 9.712], [-1.94, 3.92, 9.711], [-5.898, 3.93, 9.751], [-5.899, -0.0, 9.833], [-0.066, 0.02, 11.008], [-11.725, -0.015, 11.008], [-3.899, 3.92, 11.054], [-7.893, 3.946, 11.059], [-3.908, 0.002, 11.174], [-7.887, 0.006, 11.176], [-0.004, 5.898, 12.403], [-0.002, 1.966, 12.472], [-3.85, 5.835, 12.592], [-7.945, 2.029, 12.597], [-3.938, 2.01, 12.612], [-7.856, -2.006, 12.616], [-5.967, 2.556, 13.909], [-9.991, 2.562, 13.91], [-5.824, 5.32, 13.914], [-1.807, 5.308, 13.916], [-1.899, 2.453, 13.946], [-9.894, -2.444, 13.947], [-1.128, 6.609, 16.109], [-10.671, 1.257, 16.112], [-10.631, -1.279, 16.118], [-1.166, 1.283, 16.122], [-10.558, 3.925, 16.128], [-1.244, 3.932, 16.128], [-5.883, -1.259, 16.145], [-5.916, 1.266, 16.146], [-8.21, 2.625, 16.164], [-3.588, 5.239, 16.164], [-5.901, 3.929, 16.163], [-3.573, 2.617, 16.181], [-8.224, -2.614, 16.18], [-3.526, -0.001, 16.185], [-8.27, 0.003, 16.185], [-2.339, 1.961, 18.34], [-9.459, -1.963, 18.339], [-0.004, 5.894, 18.339], [-7.06, 1.963, 18.36], [-4.739, 5.897, 18.359], [-2.39, -0.654, 18.322], [-9.411, 0.652, 18.322], [-9.472, 3.287, 18.329], [-2.33, 4.573, 18.33], [-7.123, -0.642, 18.341], [-4.677, 0.641, 18.342], [-0.039, 3.282, 18.344], [-11.761, -3.284, 18.344], [-4.751, 3.287, 18.365], [-7.051, 4.574, 18.364], [-10.617, 3.928, 20.589], [-3.536, -0.004, 20.582], [-8.266, -0.0, 20.582], [-1.185, 3.929, 20.589], [-5.901, 3.928, 20.592], [-5.925, 1.314, 20.595], [-10.646, 1.319, 20.592], [-3.563, 5.246, 20.595], [-8.292, -2.611, 20.593], [-1.206, 1.313, 20.593], [-8.238, 2.61, 20.596], [-1.154, 6.537, 20.594], [-5.874, -1.32, 20.596], [-10.593, -1.318, 20.593], [-3.509, 2.606, 20.593], [-9.444, -1.97, 22.823], [-2.359, 1.962, 22.823], [-7.08, 1.962, 22.82], [-11.796, 1.962, 22.834], [-4.722, 5.892, 22.82], [-4.747, 3.279, 22.827], [-9.471, 3.281, 22.839], [-2.382, -0.655, 22.836], [-7.107, -0.648, 22.829], [-0.032, 3.282, 22.838], [-7.054, 4.574, 22.827], [-11.768, -3.29, 22.839], [-4.693, 0.64, 22.83], [-9.418, 0.646, 22.836], [-2.329, 4.572, 22.838]]}, "structure_relaxed_in_r2scan": {"lattice_angstrom": [[0.0, 7.861, 0.0], [-11.791, -3.931, 0.0], [1.969, -1.968, 40.877]], "species": ["Si", "Si", "Si", "Si", "Si", "Si", "Si", "Si", "Mo", "Mo", "Mo", "Si", "Si", "Mo", "Mo", "Mo", "Mo", "Mo", "Mo", "Si", "Si", "Si", "Si", "Si", "Si", "Si", "Si", "Si", "Si", "Mo", "Ga", "Ga", "Ga", "Ga", "Ga", "Ga", "As", "As", "As", "As", "As", "As", "Ga", "Ga", "Ga", "Ga", "Ga", "Ga", "P", "P", "P", "P", "P", "P", "Ga", "Ga", "Ga", "Ga", "Ga", "Ga", "As", "As", "As", "As", "As", "As", "Ga", "Ga", "Ga", "Ga", "Ga", "Ga", "P", "P", "P", "P", "P", "P", "Ga", "Ga", "Ga", "Ga", "Ga", "Ga", "As", "As", "As", "As", "As", "As", "Ga", "Ga", "Ga", "Ga", "Ga", "Ga", "P", "P", "P", "P", "P", "P", "Ga", "Ga", "Ga", "Ga", "Ga", "Ga", "As", "As", "As", "As", "As", "As", "Ga", "Ga", "Ga", "Ga", "Ga", "Ga", "P", "P", "P", "P", "P", "P", "Ga", "Ga", "Ga", "Ga", "Ga", "Ga", "As", "As", "As", "As", "As", "As", "Ga", "Ga", "Ga", "Ga", "Ga", "Ga", "Si", "Si", "Si", "Si", "Mo", "Mo", "Si", "Si", "Si", "Si", "Mo", "Si", "Si", "Mo", "Mo", "Mo", "Mo", "Mo", "Mo", "Mo", "Si", "Si", "Si", "Si", "Si", "Si", "Si", "Si", "Si", "Si", "Mo", "Mo", "Mo", "Mo", "Mo", "Si", "Si", "Si", "Si", "Si", "Si", "Si", "Si", "Si", "Si", "Mo", "Mo", "Mo", "Mo", "Mo", "Si", "Si", "Si", "Si", "Si", "Si", "Si", "Si", "Si", "Si"], "cartesian_positions_angstrom": [[-5.508, 4.585, -15.8], [-10.234, -0.655, -15.8], [-10.212, -3.282, -15.79], [-5.531, -0.649, -15.79], [-0.789, 4.587, -15.781], [-3.163, 3.274, -15.78], [-7.852, 0.652, -15.767], [-7.89, 3.278, -15.766], [-10.226, 1.973, -15.823], [-5.516, 1.958, -15.823], [-7.872, -1.966, -15.821], [-3.127, 0.649, -15.74], [-0.824, 7.212, -15.741], [-0.812, 1.946, -15.798], [-3.14, 5.916, -15.797], [-11.397, 0.001, -13.673], [-4.346, 3.929, -13.672], [-6.69, -0.003, -13.621], [-9.053, 3.934, -13.619], [-11.376, -2.548, -13.559], [-6.723, 5.258, -13.546], [-4.365, -1.382, -13.557], [-9.018, -1.326, -13.546], [-4.421, 1.374, -13.528], [-2.018, 5.238, -13.522], [-11.322, 2.555, -13.529], [-9.101, 1.331, -13.536], [-1.932, 2.623, -13.522], [-6.641, 2.599, -13.536], [-1.974, -0.0, -13.474], [-0.522, 0.041, -11.238], [-3.408, -0.043, -11.234], [-8.355, 3.968, -11.198], [-7.375, -0.037, -11.198], [-11.627, -0.002, -11.198], [-4.104, 3.932, -11.198], [-0.016, 5.934, -9.773], [-3.916, 1.927, -9.772], [-7.862, 1.966, -9.792], [-11.786, -1.978, -9.742], [-3.937, 5.907, -9.74], [-7.861, -1.966, -9.732], [-5.902, 1.955, -8.32], [-9.82, 1.976, -8.32], [-9.82, -1.967, -8.278], [-5.902, -1.964, -8.278], [-1.967, 1.965, -8.29], [-1.964, 5.896, -8.289], [-9.836, 0.012, -6.961], [-9.822, 3.926, -6.95], [-5.901, 0.005, -6.95], [-5.886, 3.919, -6.96], [-1.966, 0.0, -6.946], [-1.965, 3.93, -6.953], [-7.861, 0.0, -5.61], [-7.861, 3.931, -5.61], [-3.93, 0.0, -5.61], [-3.93, 3.931, -5.61], [0.0, 0.0, -5.61], [0.0, 3.931, -5.61], [-7.861, 1.965, -4.171], [-7.861, -1.965, -4.171], [-3.93, 1.965, -4.171], [-3.93, 5.896, -4.171], [-11.791, -1.965, -4.171], [-11.791, 1.965, -4.171], [-9.826, 1.965, -2.731], [-9.826, -1.965, -2.731], [-5.896, 1.965, -2.731], [-5.896, 5.896, -2.731], [-1.965, 1.965, -2.731], [-1.965, 5.896, -2.731], [-9.826, 0.0, -1.39], [-9.826, 3.931, -1.39], [-5.896, 0.0, -1.39], [-5.896, 3.931, -1.39], [-1.965, 0.0, -1.39], [-1.965, 3.931, -1.39], [-7.861, 0.0, -0.048], [-7.861, 3.931, -0.048], [-3.93, 0.0, -0.048], [-3.93, 3.931, -0.048], [0.0, 0.0, -0.048], [0.0, 3.931, -0.048], [-7.861, 1.965, 1.39], [-7.861, -1.965, 1.39], [-3.93, 1.965, 1.39], [-3.93, 5.896, 1.39], [-11.791, -1.965, 1.39], [-11.791, 1.965, 1.39], [-9.826, 1.965, 2.83], [-9.826, -1.965, 2.83], [-5.896, 1.965, 2.83], [-5.896, 5.896, 2.83], [-1.965, 1.965, 2.83], [-1.965, 5.896, 2.83], [-9.826, 0.0, 4.172], [-9.826, 3.931, 4.172], [-5.896, 0.0, 4.172], [-5.896, 3.931, 4.172], [-1.965, 0.0, 4.172], [-1.965, 3.931, 4.172], [-7.861, 0.0, 5.513], [-7.861, 3.931, 5.513], [-3.93, 0.0, 5.513], [-3.93, 3.931, 5.513], [0.0, 0.0, 5.513], [0.0, 3.931, 5.513], [-7.848, 1.962, 6.959], [-7.838, -1.963, 6.948], [-3.956, 1.963, 6.948], [-3.946, 5.899, 6.959], [-11.792, -1.965, 6.945], [-11.792, 1.965, 6.958], [-1.986, 1.968, 8.359], [-9.808, -1.969, 8.359], [-1.978, 5.891, 8.388], [-9.815, 1.97, 8.388], [-5.896, -1.951, 8.434], [-5.898, 1.951, 8.434], [-9.766, -0.017, 9.708], [-2.029, 0.016, 9.708], [-9.849, 3.949, 9.708], [-1.947, 3.912, 9.708], [-5.897, 3.93, 9.754], [-5.897, -0.0, 9.845], [-0.068, 0.038, 10.998], [-11.728, -0.04, 10.998], [-3.901, 3.922, 11.063], [-7.895, 3.938, 11.062], [-3.906, 0.003, 11.188], [-7.89, -0.004, 11.188], [-0.003, 5.895, 12.346], [-0.003, 1.965, 12.486], [-3.813, 5.836, 12.6], [-7.984, 2.024, 12.6], [-3.952, 2.014, 12.621], [-7.846, -2.015, 12.62], [-6.008, 2.564, 13.92], [-10.048, 2.583, 13.908], [-5.789, 5.302, 13.922], [-1.751, 5.281, 13.91], [-1.921, 2.484, 13.957], [-9.876, -2.481, 13.96], [-1.129, 6.63, 16.041], [-10.674, 1.229, 16.043], [-10.6, -1.295, 16.123], [-1.204, 1.291, 16.124], [-10.554, 3.935, 16.148], [-1.249, 3.92, 16.148], [-5.866, -1.27, 16.119], [-5.94, 1.266, 16.123], [-8.21, 2.616, 16.161], [-3.595, 5.238, 16.16], [-5.902, 3.926, 16.193], [-3.567, 2.596, 16.185], [-8.236, -2.603, 16.186], [-3.543, -0.001, 16.205], [-8.261, -0.005, 16.205], [-2.35, 1.959, 18.354], [-9.453, -1.965, 18.353], [-0.007, 5.893, 18.301], [-7.058, 1.962, 18.365], [-4.747, 5.893, 18.363], [-2.384, -0.663, 18.31], [-9.42, 0.657, 18.311], [-9.456, 3.279, 18.318], [-2.348, 4.577, 18.317], [-7.107, -0.651, 18.34], [-4.697, 0.645, 18.34], [-0.023, 3.282, 18.336], [-11.781, -3.287, 18.336], [-4.736, 3.281, 18.36], [-7.068, 4.574, 18.36], [-10.62, 3.925, 20.579], [-3.537, -0.005, 20.583], [-8.268, -0.001, 20.584], [-1.184, 3.931, 20.579], [-5.902, 3.928, 20.592], [-5.922, 1.314, 20.6], [-10.643, 1.318, 20.589], [-3.558, 5.247, 20.599], [-8.288, -2.616, 20.599], [-1.205, 1.311, 20.593], [-8.246, 2.608, 20.6], [-1.162, 6.538, 20.589], [-5.882, -1.32, 20.6], [-10.6, -1.317, 20.593], [-3.517, 2.61, 20.6], [-9.445, -1.971, 22.828], [-2.359, 1.965, 22.828], [-7.082, 1.964, 22.821], [-11.798, 1.962, 22.826], [-4.723, 5.891, 22.821], [-4.746, 3.28, 22.838], [-9.469, 3.278, 22.845], [-2.38, -0.654, 22.85], [-7.104, -0.648, 22.842], [-0.031, 3.284, 22.84], [-7.058, 4.575, 22.838], [-11.773, -3.29, 22.84], [-4.7, 0.642, 22.842], [-9.425, 0.647, 22.85], [-2.336, 4.577, 22.845]]}}, {"contact_face": "(001)", "contact_strains_percent": [-2.9, -3.0], "area_angstrom2": 77.2, "formula": "As25Ga46Mo32P25Si51", "electron_barrier_eV": 1.25, "hole_barrier_eV": 0.56, "interface_energy_J_per_m2": 2.07, "k_mesh": [4, 4, 1], "largest_force_eV_per_angstrom": 0.069, "relaxation_settled": true, "thickest_mixed_layer_angstrom": 0.0, "contact_atoms": 83, "contact_atoms_over_3.6_angstrom_from_the_semiconductors": 51, "structure_from_the_learned_potential": {"lattice_angstrom": [[-7.861, 3.931, 0.0], [-3.93, -7.861, 0.0], [3.063, 0.368, 40.395]], "species": ["Si", "Si", "Si", "Si", "Si", "Si", "Si", "Si", "Si", "Si", "Si", "Si", "Si", "Si", "Si", "Si", "Mo", "Mo", "Mo", "Mo", "Mo", "Mo", "Mo", "Mo", "P", "P", "P", "P", "P", "Ga", "Ga", "Ga", "Ga", "Ga", "Ga", "As", "As", "As", "As", "As", "Ga", "Ga", "Ga", "Ga", "Ga", "P", "P", "P", "P", "P", "Ga", "Ga", "Ga", "Ga", "Ga", "As", "As", "As", "As", "As", "Ga", "Ga", "Ga", "Ga", "Ga", "P", "P", "P", "P", "P", "Ga", "Ga", "Ga", "Ga", "Ga", "As", "As", "As", "As", "As", "Ga", "Ga", "Ga", "Ga", "Ga", "P", "P", "P", "P", "P", "Ga", "Ga", "Ga", "Ga", "Ga", "As", "As", "As", "As", "As", "Ga", "Ga", "Ga", "Ga", "Ga", "P", "P", "P", "P", "P", "Ga", "Ga", "Ga", "Ga", "Ga", "As", "As", "As", "As", "As", "Si", "Si", "Si", "Mo", "Mo", "Mo", "Mo", "Mo", "Mo", "Mo", "Mo", "Si", "Si", "Si", "Si", "Si", "Si", "Si", "Si", "Si", "Si", "Si", "Si", "Si", "Si", "Si", "Si", "Mo", "Mo", "Mo", "Mo", "Mo", "Mo", "Mo", "Mo", "Si", "Si", "Si", "Si", "Si", "Si", "Si", "Si", "Si", "Si", "Si", "Si", "Si", "Si", "Si", "Si", "Mo", "Mo", "Mo", "Mo", "Mo", "Mo", "Mo", "Mo"], "cartesian_positions_angstrom": [[-4.184, -5.602, -16.543], [-8.11, -3.62, -16.535], [-7.136, 3.235, -16.533], [-2.22, -1.668, -16.529], [-3.21, 1.279, -16.527], [-9.084, -0.682, -16.526], [-5.172, -2.63, -16.525], [-6.151, 0.294, -16.51], [-3.208, -3.637, -15.272], [-1.244, 0.296, -15.261], [-6.158, -4.607, -15.245], [-10.07, -2.657, -15.241], [-5.165, 2.27, -15.227], [-7.134, -1.659, -15.15], [-8.109, 1.264, -15.149], [-4.182, -0.67, -15.142], [-5.155, -2.722, -13.969], [-4.187, -5.613, -13.955], [-9.172, -0.716, -13.944], [-2.21, -1.663, -13.935], [-7.122, 3.301, -13.934], [-6.12, 0.341, -13.923], [-3.163, 1.344, -13.917], [-8.13, -3.661, -13.857], [-3.149, -3.591, -12.733], [-1.315, 0.25, -12.701], [-5.226, 2.249, -12.673], [-10.074, -2.675, -12.634], [-6.091, -4.534, -12.582], [-7.146, -1.519, -12.322], [-8.12, 1.202, -12.309], [-4.193, -0.712, -12.26], [-7.866, -4.21, -10.906], [-11.561, -3.835, -10.952], [-4.226, -3.924, -10.727], [-7.802, -1.985, -9.864], [-7.84, 1.859, -9.858], [-4.036, -1.722, -9.81], [-3.875, 1.543, -9.76], [-3.978, -5.907, -9.473], [-1.981, -1.924, -8.423], [-5.81, 1.905, -8.364], [-5.94, -1.922, -8.303], [-9.74, -1.926, -8.287], [-6.038, -5.92, -8.176], [-9.809, -3.954, -7.004], [-1.95, -3.879, -6.994], [-5.901, -3.899, -6.946], [-5.919, 0.007, -6.934], [-1.965, -0.05, -6.928], [-7.861, -3.931, -5.61], [-7.861, 0.0, -5.61], [-3.93, -3.931, -5.61], [-3.93, 0.0, -5.61], [0.0, 0.0, -5.61], [-7.861, -1.965, -4.171], [-7.861, 1.965, -4.171], [-3.93, -1.965, -4.171], [-3.93, 1.965, -4.171], [-3.93, -5.896, -4.171], [-9.826, -1.965, -2.731], [-1.965, -1.965, -2.731], [-5.896, -1.965, -2.731], [-5.896, 1.965, -2.731], [-5.896, -5.896, -2.731], [-9.826, -3.931, -1.39], [-1.965, -3.931, -1.39], [-5.896, -3.931, -1.39], [-5.896, 0.0, -1.39], [-1.965, 0.0, -1.39], [-7.861, -3.931, -0.048], [-7.861, 0.0, -0.048], [-3.93, -3.931, -0.048], [-3.93, 0.0, -0.048], [0.0, 0.0, -0.048], [-7.861, -1.965, 1.39], [-7.861, 1.965, 1.39], [-3.93, -1.965, 1.39], [-3.93, 1.965, 1.39], [-3.93, -5.896, 1.39], [-9.826, -1.965, 2.83], [-1.965, -1.965, 2.83], [-5.896, -1.965, 2.83], [-5.896, 1.965, 2.83], [-5.896, -5.896, 2.83], [-9.826, -3.931, 4.172], [-1.965, -3.931, 4.172], [-5.896, -3.931, 4.172], [-5.896, 0.0, 4.172], [-1.965, 0.0, 4.172], [-7.861, -3.931, 5.513], [-7.861, 0.0, 5.513], [-3.93, -3.931, 5.513], [-3.93, 0.0, 5.513], [0.0, 0.0, 5.513], [-7.906, -1.949, 6.944], [-7.834, 1.957, 6.937], [-3.891, -1.961, 6.962], [-3.924, 1.948, 6.989], [-3.962, -5.894, 6.927], [-5.912, -1.924, 8.322], [-9.904, -1.913, 8.38], [-1.885, -1.999, 8.407], [-5.871, -5.915, 8.428], [-5.904, 1.944, 8.423], [-5.94, -3.893, 9.676], [-9.811, -3.886, 9.7], [-1.834, -0.043, 9.786], [-2.016, -3.929, 9.812], [-5.946, -0.017, 9.787], [-4.05, -3.089, 10.846], [-3.866, -0.574, 10.894], [-7.957, -0.903, 10.951], [-7.871, -3.472, 10.979], [-7.711, 3.776, 11.152], [-4.005, -6.309, 13.146], [-3.194, 0.634, 13.176], [-2.059, -2.295, 13.216], [-5.022, -3.299, 13.248], [-6.101, -0.33, 13.245], [-8.025, -4.189, 13.292], [-7.061, 2.696, 13.316], [-8.885, -1.329, 13.36], [-6.025, -5.243, 14.678], [-5.069, 1.655, 14.68], [-3.07, -4.252, 14.712], [-9.957, -3.244, 14.725], [-1.171, -0.302, 14.727], [-4.071, -1.314, 14.733], [-7.995, 0.694, 14.739], [-6.965, -2.284, 14.761], [-7.986, -4.261, 15.961], [-7.031, 2.656, 15.971], [-8.957, -1.296, 15.982], [-4.072, -6.21, 15.983], [-3.112, 0.677, 15.986], [-2.116, -2.289, 15.994], [-6.023, -0.302, 16.003], [-5.031, -3.299, 16.005], [-6.037, -5.235, 17.303], [-3.074, -4.253, 17.308], [-4.07, -1.302, 17.311], [-1.132, -0.312, 17.307], [-9.958, -3.259, 17.309], [-7.009, -2.284, 17.317], [-7.999, 0.677, 17.313], [-5.06, 1.662, 17.306], [-3.091, 0.671, 18.626], [-4.069, -6.211, 18.626], [-5.047, -3.269, 18.631], [-2.104, -2.279, 18.635], [-7.018, 2.639, 18.626], [-7.997, -4.248, 18.627], [-8.978, -1.296, 18.628], [-6.031, -0.311, 18.632], [-6.034, -5.231, 19.921], [-3.084, -4.246, 19.922], [-4.068, -1.296, 19.925], [-1.123, -0.312, 19.923], [-9.964, -3.263, 19.918], [-7.013, -2.281, 19.92], [-7.998, 0.671, 19.921], [-5.052, 1.652, 19.924], [-3.087, 0.669, 21.259], [-4.07, -6.211, 21.252], [-5.05, -3.263, 21.252], [-2.104, -2.277, 21.256], [-7.018, 2.634, 21.254], [-8.0, -4.248, 21.252], [-8.981, -1.297, 21.248], [-6.033, -0.314, 21.254], [-4.069, -1.295, 22.556], [-1.122, -0.31, 22.553], [-6.034, -5.227, 22.55], [-3.089, -4.244, 22.547], [-7.998, 0.668, 22.54], [-5.05, 1.649, 22.554], [-9.966, -3.264, 22.544], [-7.014, -2.284, 22.545]]}, "structure_relaxed_in_r2scan": {"lattice_angstrom": [[-7.861, 3.931, 0.0], [-3.93, -7.861, 0.0], [3.046, 0.356, 40.467]], "species": ["Si", "Si", "Si", "Si", "Si", "Si", "Si", "Si", "Si", "Si", "Si", "Si", "Si", "Si", "Si", "Si", "Mo", "Mo", "Mo", "Mo", "Mo", "Mo", "Mo", "Mo", "P", "P", "P", "P", "P", "Ga", "Ga", "Ga", "Ga", "Ga", "Ga", "As", "As", "As", "As", "As", "Ga", "Ga", "Ga", "Ga", "Ga", "P", "P", "P", "P", "P", "Ga", "Ga", "Ga", "Ga", "Ga", "As", "As", "As", "As", "As", "Ga", "Ga", "Ga", "Ga", "Ga", "P", "P", "P", "P", "P", "Ga", "Ga", "Ga", "Ga", "Ga", "As", "As", "As", "As", "As", "Ga", "Ga", "Ga", "Ga", "Ga", "P", "P", "P", "P", "P", "Ga", "Ga", "Ga", "Ga", "Ga", "As", "As", "As", "As", "As", "Ga", "Ga", "Ga", "Ga", "Ga", "P", "P", "P", "P", "P", "Ga", "Ga", "Ga", "Ga", "Ga", "As", "As", "As", "As", "As", "Si", "Si", "Si", "Mo", "Mo", "Mo", "Mo", "Mo", "Mo", "Mo", "Mo", "Si", "Si", "Si", "Si", "Si", "Si", "Si", "Si", "Si", "Si", "Si", "Si", "Si", "Si", "Si", "Si", "Mo", "Mo", "Mo", "Mo", "Mo", "Mo", "Mo", "Mo", "Si", "Si", "Si", "Si", "Si", "Si", "Si", "Si", "Si", "Si", "Si", "Si", "Si", "Si", "Si", "Si", "Mo", "Mo", "Mo", "Mo", "Mo", "Mo", "Mo", "Mo"], "cartesian_positions_angstrom": [[-4.148, -5.604, -16.535], [-8.074, -3.638, -16.539], [-7.106, 3.224, -16.52], [-2.182, -1.675, -16.527], [-3.178, 1.276, -16.517], [-9.049, -0.693, -16.522], [-5.135, -2.646, -16.527], [-6.117, 0.287, -16.511], [-3.166, -3.636, -15.255], [-1.216, 0.312, -15.237], [-6.115, -4.621, -15.216], [-10.04, -2.674, -15.222], [-5.139, 2.255, -15.191], [-7.091, -1.691, -15.15], [-8.077, 1.241, -15.146], [-4.139, -0.661, -15.157], [-5.104, -2.724, -13.975], [-4.145, -5.626, -13.886], [-9.141, -0.745, -13.964], [-2.185, -1.65, -13.903], [-7.083, 3.289, -13.919], [-6.085, 0.296, -13.943], [-3.149, 1.343, -13.914], [-8.077, -3.654, -13.7], [-3.066, -3.565, -12.726], [-1.238, 0.27, -12.71], [-5.272, 2.197, -12.652], [-10.01, -2.696, -12.566], [-6.035, -4.503, -12.543], [-7.128, -1.508, -12.271], [-8.155, 1.071, -12.229], [-4.162, -0.802, -12.161], [-7.918, -4.091, -10.905], [-11.545, -3.844, -10.903], [-4.294, -3.953, -10.778], [-7.822, -1.906, -9.817], [-7.836, 1.846, -9.848], [-4.026, -1.766, -9.792], [-3.891, 1.62, -9.803], [-3.966, -5.892, -9.453], [-1.978, -1.939, -8.405], [-5.81, 1.904, -8.355], [-5.944, -1.923, -8.283], [-9.748, -1.92, -8.237], [-6.038, -5.91, -8.185], [-9.814, -3.954, -6.989], [-1.955, -3.872, -6.963], [-5.902, -3.898, -6.939], [-5.909, 0.01, -6.927], [-1.968, -0.044, -6.936], [-7.861, -3.931, -5.61], [-7.861, 0.0, -5.61], [-3.93, -3.931, -5.61], [-3.93, 0.0, -5.61], [0.0, 0.0, -5.61], [-7.861, -1.965, -4.171], [-7.861, 1.965, -4.171], [-3.93, -1.965, -4.171], [-3.93, 1.965, -4.171], [-3.93, -5.896, -4.171], [-9.826, -1.965, -2.731], [-1.965, -1.965, -2.731], [-5.896, -1.965, -2.731], [-5.896, 1.965, -2.731], [-5.896, -5.896, -2.731], [-9.826, -3.931, -1.39], [-1.965, -3.931, -1.39], [-5.896, -3.931, -1.39], [-5.896, 0.0, -1.39], [-1.965, 0.0, -1.39], [-7.861, -3.931, -0.048], [-7.861, 0.0, -0.048], [-3.93, -3.931, -0.048], [-3.93, 0.0, -0.048], [0.0, 0.0, -0.048], [-7.861, -1.965, 1.39], [-7.861, 1.965, 1.39], [-3.93, -1.965, 1.39], [-3.93, 1.965, 1.39], [-3.93, -5.896, 1.39], [-9.826, -1.965, 2.83], [-1.965, -1.965, 2.83], [-5.896, -1.965, 2.83], [-5.896, 1.965, 2.83], [-5.896, -5.896, 2.83], [-9.826, -3.931, 4.172], [-1.965, -3.931, 4.172], [-5.896, -3.931, 4.172], [-5.896, 0.0, 4.172], [-1.965, 0.0, 4.172], [-7.861, -3.931, 5.513], [-7.861, 0.0, 5.513], [-3.93, -3.931, 5.513], [-3.93, 0.0, 5.513], [0.0, 0.0, 5.513], [-7.924, -1.951, 6.927], [-7.83, 1.963, 6.929], [-3.903, -1.961, 6.965], [-3.919, 1.951, 6.98], [-3.965, -5.887, 6.946], [-5.944, -1.925, 8.308], [-9.891, -1.908, 8.392], [-1.889, -1.979, 8.393], [-5.888, -5.903, 8.444], [-5.896, 1.953, 8.406], [-5.949, -3.862, 9.687], [-9.817, -3.887, 9.693], [-1.854, -0.039, 9.77], [-2.008, -3.912, 9.804], [-5.972, -0.016, 9.755], [-4.032, -3.102, 10.872], [-3.899, -0.6, 10.884], [-7.946, -0.586, 11.117], [-7.89, -3.622, 11.034], [-7.729, 3.707, 11.143], [-3.893, -6.338, 13.105], [-3.238, 0.654, 13.08], [-2.021, -2.294, 13.184], [-4.969, -3.348, 13.217], [-6.074, -0.329, 13.207], [-8.047, -4.262, 13.328], [-7.038, 2.654, 13.273], [-8.858, -1.45, 13.33], [-6.015, -5.246, 14.708], [-5.041, 1.602, 14.684], [-3.061, -4.265, 14.696], [-9.956, -3.286, 14.752], [-1.16, -0.292, 14.731], [-4.041, -1.335, 14.748], [-7.991, 0.634, 14.695], [-6.936, -2.322, 14.785], [-7.975, -4.286, 16.003], [-7.03, 2.614, 15.983], [-8.94, -1.333, 16.002], [-4.049, -6.214, 16.007], [-3.103, 0.66, 16.015], [-2.088, -2.312, 16.001], [-6.003, -0.337, 16.015], [-4.995, -3.328, 16.043], [-6.022, -5.255, 17.337], [-3.052, -4.272, 17.332], [-4.044, -1.32, 17.336], [-1.107, -0.331, 17.327], [-9.952, -3.292, 17.328], [-6.995, -2.308, 17.336], [-7.981, 0.647, 17.322], [-5.046, 1.633, 17.331], [-3.072, 0.648, 18.663], [-4.053, -6.23, 18.658], [-5.028, -3.287, 18.671], [-2.083, -2.304, 18.659], [-7.001, 2.609, 18.655], [-7.986, -4.274, 18.664], [-8.965, -1.32, 18.656], [-6.016, -0.334, 18.659], [-6.017, -5.249, 19.972], [-3.067, -4.268, 19.968], [-4.05, -1.32, 19.971], [-1.106, -0.334, 19.967], [-9.949, -3.284, 19.964], [-6.999, -2.305, 19.964], [-7.982, 0.643, 19.963], [-5.033, 1.628, 19.97], [-3.068, 0.646, 21.318], [-4.056, -6.234, 21.309], [-5.032, -3.284, 21.309], [-2.083, -2.298, 21.31], [-7.002, 2.612, 21.308], [-7.984, -4.269, 21.312], [-8.963, -1.32, 21.307], [-6.015, -0.338, 21.311], [-4.052, -1.323, 22.62], [-1.102, -0.333, 22.623], [-6.014, -5.245, 22.62], [-3.071, -4.268, 22.622], [-7.98, 0.645, 22.602], [-5.036, 1.632, 22.622], [-9.951, -3.283, 22.609], [-6.998, -2.309, 22.627]]}}], "notes_on_the_results": {"notes": ["in cell 3 the two interfaces together are rich in the semiconductor's anions, as the search could choose among a face's endings and add atoms; a real contact with fewer to draw on could have another barrier", "the search could add or remove atoms at the chemical potentials given, as if from a reservoir, and the interface energy includes what that gained; had the two crystals been their only source, with pure elements left over or the alloy's proportions shifted, the same cells would give 2.15 J/m², or less if those elements reacted in turn", "along (001) this ordered alloy is a stack of pure planes, and the search tried only three of each face's four endings, so which parent compound's layer meets the contact, and a surplus of up to a plane, may come from that limit or from only a slight preference"]}, "run_times": ["structure search with the learned potential PET-MAD, 6 runs (143 to 216 atoms): 605 to 1,308 s each on 16 vCPUs (AMD EPYC).", "r²SCAN relaxation in our DFT code, 3 runs (179 to 204 atoms): 306 to 595 s each on 16 vCPUs (AMD EPYC).", "r²SCAN single point in our DFT code (198 atoms): 1,015 s on 16 vCPUs (AMD EPYC).", "r²SCAN single point in our DFT code, 2 runs (179 to 204 atoms): 175 to 220 s each on 60 vCPUs (Intel Xeon)."]}